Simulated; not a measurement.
{"formula": "BiIn4Te3", "space_group": "I4/mmm", "property": "optical response and colour of a metal", "method": {"name": "r²SCAN+rVV10", "program": "dft", "known_error": "In our tests on 21 metals, its reflectance near 633 nm missed the measured one by 4 percentage points in the median, but by 19 to 28 in copper, TiN and AuAl₂, and in an earlier test by 38 in VN."}, "notes": ["The spectrum is that of independent particles, without local fields or spin–orbit coupling. The free electrons' damping isn't calculated, but taken as 0.1 eV. The transitions between bands are smeared by 0.1 eV, and their lifetimes, which would smooth peaks and dips, are left out.", "A reflectance is a flat surface's at normal incidence, and the colour is that of its mirror reflection in daylight. They and ε are means over polarisations. The film is free-standing and has that mean ε, and the sunlight is AM1.5G. The sphere is far smaller than the wavelength, and a value for a range is a mean over photon energy. The dip is the lowest clear local minimum from 390 to 750 nm, and its place is only rough.", "The lowest plasmon is taken as the first energy at which ε₁ rises through zero with an ε₂ under 2, or under 5 if that zero is sharp. The strongest peak of energy loss can lie far higher. Over 8 eV ε₁ often grazes zero, so the plasmon can be many eV wide, and another zero could have counted. Its energy hasn't been tested against measurement."], "structure": {"cell": {"a": 6.193, "c": 12.381}, "sites": [["Bi", "2a", 0, 0, 0], ["In", "4c", 0, 0.5, 0], ["In", "4e", 0, 0, 0.2505], ["Te", "2b", 0, 0, 0.5], ["Te", "4d", 0, 0.5, 0.25]], "relaxed_in": "r²SCAN+rVV10", "starting_structure": "a calculated one from the Alexandria database"}, "values": {"unscreened_plasma_energy_of_free_electrons_eV": 6.05, "least_unscreened_plasma_energy_over_polarisations_eV": 5.85, "polarisation_of_plasmon_and_onset": "none, as they are those of the mean ε", "lowest_plasmon_eV": 14.02, "interband_onset_eV": null, "reflectance_percent": {"450 nm": 62, "550 nm": 53, "633 nm": 51, "650 nm": 51}, "permittivity_at_633_nm": {"ε1": 4.4, "ε2": 20}, "dip_in_reflectance": {"wavelength_nm": 400, "reflectance_percent": 55}, "interband_ε2": {"0.5 eV": 21, "0.75 eV": 13, "1 eV": 8.3, "1.25 eV": 9.2, "1.5 eV": 13, "2 eV": 20, "3 eV": 14, "5 eV": 5.8}, "colour_CIELAB": {"L*": 78, "a*": -1, "b*": -7, "C*": 7}, "sunlight_absorbed_by_an_opaque_piece_percent": 40, "daylight_through_a_10_nm_film_percent": 20, "width_of_hyperbolic_range_eV": 0.0, "absorption_of_a_small_sphere_in_water_um2_per_um3": {"400 to 700 nm": 13, "700 to 1350 nm": 8.2}, "mean_interband_ε2_from_800_to_2500_nm": 11}, "ground_state": {"method": "r²SCAN+rVV10", "program": "dft", "energy_above_hull_meV_per_atom": 26, "magnetic_order": "none"}, "notes_on_the_results": {"notes": ["The free electrons' plasma energy is 6.05 eV (6.1 across c and 5.8 along c). The mean ε₁ first rises through zero at 1.38 eV, but with an ε₂ of 12 that is too damped to count as a plasmon. The lowest zero that is sharp, or has little loss, is the plasmon at 14.02 eV.", "Up to 8 eV, the mean ε₂ of the transitions between bands has local peaks of 26 at 2.4 eV and 4.9 at 6.6 eV. It is already over 1 at 0.3 eV, the lowest energy that is looked at, so no onset is given. A clear window, in which it stays under 1 just above the plasmon, is looked for only where the plasmon lies under 5 eV.", "Between 0.5 and 5 eV, a small sphere of it in water absorbs with its most prominent peak at 1.33 eV, where its cross-section for each volume is 13 μm² per μm³ and ε is −3.4 + 7.5i for the polarisation that absorbs most. By 5 eV that cross-section has risen further, to 92. The sphere's plasmon needs ε₁ near −3.5 and a small ε₂."]}, "run_times": {"this_property": ["r²SCAN+rVV10 single point with independent-particle optics (8 atoms, 245 k-points, 65 empty bands): 39 min on 4 vCPUs (AMD EPYC)."]}}